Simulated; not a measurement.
{"formula": "KBi2CuS4", "space_group": "Cmc2_1", "property": "point defect", "of": {"defect": "N on S's site", "site": ["S", "4a", 0, 0.2671, 0.6431]}, "method": {"name": "r²SCAN supercell at one k-point, searched from several starting structures in PBEsol, corrected for its size, and set against HSE06's band edges", "program": "VASP 6.6.1, with our DFT code for the band edges and the permittivity, and pydefect 0.10.1 for the correction", "known_error": "Twenty-four acceptors' levels were 0.26 eV from measured ones on average, and mostly too deep, and localised holes were up to 0.8 eV too deep; formation energies were 0.5 eV off for Schottky and Frenkel pairs, nearly all in halides, and a like calculation of neutral oxygen vacancies was 0.8 eV off."}, "notes": ["N₂ is taken as no richer than at 1000 K and 1 bar, and all else is at 0 K.", "Only the nearest neighbours are listed, so longer bonds may be left out.", "The remaining notes are on the crystal's structure and ground state.", "The ground state's two gaps alone don't show whether spin–orbit coupling has inverted the bands.", "r²SCAN puts Cu's and Ag's filled d levels too high, so such a compound's gap is typically 0.6 to 1.1 eV too narrow, and can close.", "With spin–orbit coupling a gap in r²SCAN is usually too narrow, unless the bands are inverted, so it needn't be nearer the real one than the gap without."], "caution": "Some of these results are doubtful; see the notes after them.", "values": {"host_band_gap_eV": 1.5, "stable_charges": [0, -1], "further_charges_may_be_stable": true, "transition_levels": [{"charges": "0/-1", "above_valence_band_eV": 0.21, "below_conduction_band_eV": 1.29, "kind": "hole localised at the defect"}], "formation_energy_with_fermi_level_at_valence_band_top_eV": {"+1": 3.7, "0": 3.57, "-1": 3.78}, "formation_energy_with_fermi_level_in_mid_gap_eV": 3.03, "growth_for_these_energies": {"favours_the_defect": "most", "chemical_potentials_from_elements_at_0_K_eV": {"N": -1.03, "S": -0.68}, "in_equilibrium_with": ["elemental Cu", "N₂ gas at 1000 K and 1 bar", "solid BiCuS₂ from the Materials Project", "solid KBiS₂ from the Materials Project", "solid K₂Bi₈S₁₃ (structure by analogy)"]}, "unpaired_electrons": {"0": 1, "-1": 0}, "capture_of_a_carrier": {"charge_before": 0, "captures": "electron", "zero_phonon_line_eV": 1.29, "relaxation_energy_eV": 0.44, "mean_phonon_energy_meV": 22, "huang_rhys_factor": 19.8, "classical_barrier_to_nonradiative_capture_eV": 0.4, "emission_peak_if_radiative_eV": 0.85, "emission_width_at_300_K_eV": 0.37}}, "structure": {"cell": {"a": 4.022, "b": 13.821, "c": 14.33}, "sites": [["K", "4a", 0, 0.1112, 0], ["Bi", "4a", 0, 0.3493, 0.2098], ["Bi", "4a", 0, 0.3817, 0.827], ["Cu", "4a", 0, 0.1486, 0.5262], ["S", "4a", 0, 0.0158, 0.78], ["S", "4a", 0, 0.2546, 0.373], ["S", "4a", 0, 0.2671, 0.6431], ["S", "4a", 0, 0.4289, 0.0065]], "relaxed_in": "r²SCAN", "starting_structure": "a measured one from the Crystallography Open Database"}, "ground_state": {"method": "r²SCAN", "program": "our DFT code", "energy_above_hull_meV_per_atom": 1, "magnetic_order": "none"}, "notes_on_the_results": {"notes": ["Charges from +1 to −1 were calculated, in a supercell of 80 atoms whose images lie 12.2 Å apart. There, at one mean-value k-point, away from Γ, VASP relaxed 13 defect structures with PBEsol, and then, with r²SCAN, the best at each charge that the defect held. A relaxation stops, often at its first step in the second functional, once it is predicted to gain under 4 meV more in the first or 8 meV in the second, and that gain is counted. One that runs out of steps may have up to 50 meV left. The size correction (after Kumagai and Oba) uses a static permittivity of 30 to over 200 by axis. Of three sites it is on the one that is lowest at a charge of −1, by 0.27 and 0.43 eV in PBEsol. Its other charges were started only there, and on another site its levels may differ. Of the four sites that S has, only three were calculated.", "Aligned by the mean electrostatic potential, HSE06's valence-band top lies 0.61 eV below r²SCAN's, and its conduction-band bottom 0.01 eV above r²SCAN's, whose gap is 0.88 eV with the supercell's settings. These values leave out spin–orbit coupling, which narrows the ground state's gap by 0.58 eV. Unless it is said below, a deep level stays put while those edges move, so its depth changes by that edge's shift.", "At the level (0/−1) the hole is localised on a single Cu (one with 3 S neighbours). Its energy is taken from the orbital that it empties, in the distorted cell with that orbital filled, since r²SCAN would spread it out, and moves with the valence-band top from r²SCAN to HSE06. It isn't known whether the defect can turn positive, since no starting structure put a second hole into the first one's distortion.", "At a charge of −1, it has 3 Bi at 2.24 to 2.31 Å, where S had 1 Cu at 2.34 Å, 3 Bi at 2.75 to 3.08 Å and 2 K at 3.33 Å (of which 2 K are now 3.69 Å away and 1 Cu is now 3.04 Å away), and lies 0.6 Å off the site. At a charge of 0 the defect has the localised hole. 52% of its orbital is on one Cu, with 9% on one N and 12% in all on two S nearby. The Cu's 3 bonds to S, of 2.23 to 2.41 Å, lengthen by between 0.07 and 0.24 Å. The Cu moves 0.53 Å relative to those neighbours.", "At a charge of +1 it or the atoms near it can rearrange, but the best such structure that was found misses being stable by 0.12 eV where it comes nearest: it has 1 S at 1.80 Å and 3 Bi at 2.30 to 2.65 Å, where S had 1 Cu at 2.34 Å, 3 Bi at 2.75 to 3.08 Å and 2 K at 3.33 Å (of which 2 K are now 4.22 to 4.70 Å away and 1 Cu is now 3.75 Å away), and lies 1.4 Å off the site, and one S atom has moved 0.7 Å towards the defect's site.", "At a charge of 0 the defect can capture an electron from the conduction-band bottom, which frees 1.29 eV. The atoms then move, by 7.7 amu^½ Å in mass-weighted distance, and give 0.44 eV to phonons, so the emission peaks at 0.85 eV. Of that relaxation, 0.13 eV is the correction for the cell's size, mostly for the ions' polarisation beyond it. The motion and its forces are only those within the cell. By the forces that set off that motion, the phonons' mean energy is 22 meV, and so the Huang–Rhys factor is 20. That makes the band 0.23 eV wide at half its height in the cold, and 0.37 eV at 300 K. The two states' parabolas cross 0.40 eV up, which is the classical barrier to capture without light. Any error in HSE06's gap passes into these energies. Stiff modes rule the phonons' mean energy, so the Huang–Rhys factor is a lower bound. In our tests in GaN, this method's emission peaks were 0.15 to 0.9 eV too low."]}, "run_times": {"this_property": ["Our DFT code, r²SCAN single point (16 atoms, 24 k-points): 19 s on 4 vCPUs (AMD EPYC).", "Our DFT code, HSE06 single point (16 atoms, 40 k-points): 87 s on 32 vCPUs (AMD EPYC).", "Our DFT code, r²SCAN single point with band energies (16 atoms, 54 k-points, bands at 4 k-points): 24 s on 4 vCPUs (AMD EPYC).", "Our DFT code, r²SCAN DFPT Γ-point phonons, permittivity and Born charges with their ground state (16 atoms, 80 k-points, 363-point k-mesh for the density and further k-points of its own for the field's response): 12 s on one H100 GPU.", "Our DFT code, r²SCAN DFPT Γ-point phonons with their ground state (16 atoms, 240 k-points): 2.5 min on 16 vCPUs (AMD EPYC).", "pydefect, finite-size charge corrections, 19 runs: 2 to 4 s each on 4 vCPUs, summing to 47 s.", "Its runs, timed or not, include those on the perfect crystal, and any on an element, but not those behind its hull of competing phases."]}}